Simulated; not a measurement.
{"formula": "SrCa2TeO6", "space_group": "R-3", "property": "band gap", "method": {"name": "HSE06, without phonons or spin–orbit coupling, but for the values that name the coupling", "program": "dft", "known_error": "In our tests on crystals other than halides to which it gave 4 to 6 eV, HSE06 missed 14 measured band gaps by 0.4 eV on average, nearly always too narrow, and 28 edges of absorption by as much, either way."}, "notes": ["The change that spin–orbit coupling makes to the gap is from HSE06 made self-consistent with it.", "Coordinates of k are in the reciprocal axes of the conventional cell."], "values": {"band_gap_eV": 5.21, "gap_type": "indirect", "valence_top_at": "zone-boundary point k = (0.5, 0, 0.5)", "conduction_bottom_at": "Γ", "least_direct_gap_eV": 5.64, "least_direct_gap_at": "Γ", "band_gap_with_spin_orbit_eV": 5.22, "least_direct_gap_with_spin_orbit_eV": 5.64}, "structure": {"cell": {"a": 5.924, "c": 14.107}, "sites": [["Sr", "3a", 0, 0, 0], ["Ca", "6c", 0, 0, 0.2769], ["Te", "3b", 0, 0, 0.5], ["O", "18f", 0.0174, 0.2709, 0.5815]], "relaxed_in": "r²SCAN", "starting_structure": "a calculated one from the Open Quantum Materials Database"}, "ground_state": {"method": "r²SCAN", "program": "dft", "energy_above_hull_meV_per_atom": 87, "band_gap_eV": 4.12, "band_gap_with_spin_orbit_eV": 4.12, "magnetic_order": "none"}, "run_times": {"this_property": ["HSE06 single point with band energies, 2 runs (10 atoms): 10 s (3×3×3 k-mesh, bands at 1 k-point) and 14 s (50 k-points, bands at 3 k-points) on 16 vCPUs (AMD EPYC).", "HSE06+SOC single point with band energies (10 atoms, 3×3×3 k-mesh, bands at 1 k-point): 34 s on 16 vCPUs (AMD EPYC).", "Together these used 15 vCPU-minutes."]}}